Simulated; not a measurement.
{"material": "P6₃/mmc Ti(0001) on Fm-3m CoSi₂(111)", "family": "joints between two conductors", "design": {"substrate": "CoSi2", "film": "Ti", "fit": 1}, "method": "One abrupt interface between two stoichiometric slabs in vacuum, at 0 K, with the film strained to the substrate. Each crystal was relaxed beforehand in r²SCAN+rVV10 in VASP. The learned potential PET-MAD ranked its faces and endings, and with D3 chose the arrangement, and but for a ferromagnet set the film's thinning and inner displacements and each slab's far face, which DFT holds as they are. r²SCAN+rVV10 in our DFT code (PAW, 480 eV, dipole correction) relaxed up to 6 Å on each side of the interface, and the same atoms of each slab alone, for up to three pairs of endings. The values are those of the pair with the highest work of separation less what its two cuts cost in the potential.", "check_against_measurements": {"summary": "The works were compared with published values for 30 pairs. The 6 pairs of solid elements, whose values rest on estimated surface energies, were 0.27 J/m² off (root mean square), but the 24 of a metal on a carbide, nitride or boride, mostly measured as liquid drops and then raised by 28% (the median by which the solid metals' calculated surface energies exceed their liquids' measured surface tensions), were 1.3 J/m² too high on average, and their differences hardly beat predicting none (1.15 against 1.26 J/m²). The work functions of 41 faces, nearly all of elements, were 0.31 eV off, and 0.11 eV too low on average. Works between other compounds, and the distance, are unchecked. About a fifth of the library was added after this comparison: most of its magnets, ordered alloys and semimetals, every crystal of over 24 atoms, and those with Pr, Nd or a noble gas.", "properties": {"work of separation": {"bar": "missed, with an error in a change of 1.18 J/m², against a bar of 0.45 and 1.44 for predicting no change", "least_change_taken_as_resolved": "1.45 J/m²"}, "contact potential": {"bar": "missed, with an error in a change of 0.41 eV, against a bar of 0.30 and 0.82 for predicting no change", "least_change_taken_as_resolved": "0.45 eV"}}}, "warnings": ["Nothing tests whether the two crystals would react, or whether this interface could be grown. Other faces, endings or oxygen contents can give very different values."], "substrate": {"formula": "CoSi2", "space_group": "Fm-3m", "lattice_lengths_A": [5.308, 5.308, 5.308], "face": "(111)", "cells_in_the_ending": 1, "outer_planes_before_relaxing": "Si, Co at 0.8 Å, Si at 1.5 Å", "bare_work_function_eV": 5.22}, "film": {"formula": "Ti", "space_group": "P6_3/mmc", "lattice_lengths_A": [2.93, 2.93, 4.638], "face": "(0001)", "cells_in_the_ending": 1, "outer_planes_before_relaxing": "Ti, Ti at 2.3 Å", "bare_work_function_eV": 4.84}, "fit": "7 cells of Ti(0001) on 4 of CoSi₂(111), with [41-50] along [10-1], in 48.8 Å² and 83 atoms; the film is strained by −3.2% and −3.2% in the plane and +2.0% along its normal", "values": {"work_of_separation_J_per_m2": 4.52, "shortest_distance_across_A": 2.45, "contact_potential_eV": -0.38}, "standard_errors": {}, "definitions": {"work_of_separation_J_per_m2": "The energy to part the interface into two relaxed slabs, with the film still strained.", "shortest_distance_across_A": "The shortest distance between an atom of the substrate and one of the film.", "contact_potential_eV": "The film's work function less the substrate's, on the bare faces that join."}, "search": ["the learned potential PET-MAD, with D3's dispersion, relaxed 32 placings, and has a work of separation of 4.63 J/m² for this one", "CoSi₂ ends, before relaxing and in one cell of its face, in Si, Co at 0.8 Å, Si at 1.5 Å", "Ti ends, before relaxing and in one cell of its face, in Ti, Ti at 2.3 Å"], "other_endings": [], "bonding": "shortest distance across 2.45 Å (Ti–Si, the film's atom first); contacts within 1.17 times their covalent radii and 0.7 Å of both atoms' shortest: Ti–Si 26.6 per nm² at 2.45–2.87 Å, Ti–Co 18.4 per nm² at 2.70–3.13 Å", "structure": {"cell_A": [[7.507, 0.0, 0.0], [-3.753, 6.501, 0.0], [0.0, 0.0, 35.84]], "symbols": "Si Co Si Si Co Si Si Co Si Si Co Si Si Co Si Si Co Si Si Co Si Si Co Si Si Co Si Si Co Si Si Co Si Si Co Si Si Co Si Si Co Si Si Co Si Si Co Si Ti Ti Ti Ti Ti Ti Ti Ti Ti Ti Ti Ti Ti Ti Ti Ti Ti Ti Ti Ti Ti Ti Ti Ti Ti Ti Ti Ti Ti Ti Ti Ti Ti Ti Ti", "substrate_atoms": 48, "positions_from_the_learned_potential_A": [[-0.01, 2.17, 7.05], [3.75, 6.5, 7.67], [1.87, 1.08, 8.44], [7.5, 0.0, 9.97], [1.87, 1.08, 10.74], [-0.0, 2.17, 11.51], [1.87, 1.06, 13.03], [-0.0, 2.16, 13.81], [-3.72, 6.5, 14.55], [-0.0, 2.16, 16.05], [0.16, 0.01, 16.9], [1.96, 1.25, 17.45], [-1.88, 5.42, 7.05], [5.63, 3.25, 7.67], [-0.0, 4.33, 8.44], [5.63, 3.25, 9.97], [-0.01, 4.33, 10.74], [-1.88, 5.42, 11.51], [0.02, 4.34, 13.03], [-1.86, 5.39, 13.81], [5.61, 3.22, 14.55], [-1.86, 5.37, 16.04], [5.55, 3.1, 16.89], [-0.19, 4.31, 17.45], [3.75, 2.17, 7.05], [-0.0, 6.5, 7.67], [5.63, 1.08, 8.44], [3.75, 0.0, 9.97], [5.62, 1.08, 10.74], [3.75, 2.17, 11.51], [5.62, 1.1, 13.03], [3.71, 2.16, 13.81], [-0.0, 6.5, 14.59], [3.7, 2.17, 16.04], [-0.0, 6.49, 16.98], [5.73, 0.93, 17.45], [1.87, 5.42, 7.05], [1.87, 3.25, 7.67], [3.75, 4.33, 8.44], [1.87, 3.25, 9.97], [3.75, 4.33, 10.74], [1.87, 5.42, 11.51], [3.75, 4.33, 13.03], [1.89, 5.45, 13.81], [1.86, 3.28, 14.55], [1.91, 5.46, 16.04], [1.78, 3.38, 16.89], [3.75, 4.33, 17.43], [3.21, 5.87, 28.79], [-2.69, 5.56, 26.57], [3.2, 5.88, 24.18], [-2.68, 5.51, 21.84], [3.24, 5.93, 19.43], [0.53, 4.94, 28.79], [2.13, 4.64, 26.57], [0.52, 4.95, 24.18], [2.16, 4.68, 21.85], [0.64, 5.03, 19.62], [2.67, 3.09, 28.79], [4.28, 2.78, 26.57], [2.67, 3.09, 24.18], [4.22, 2.8, 21.85], [2.61, 3.1, 19.43], [-2.15, 4.02, 28.79], [-0.55, 3.71, 26.57], [-2.16, 4.02, 24.18], [-0.54, 3.67, 21.73], [-2.12, 3.96, 19.43], [-0.01, 2.16, 28.79], [1.6, 1.85, 26.57], [-0.01, 2.16, 24.18], [1.54, 1.87, 21.73], [-0.0, 2.16, 18.93], [2.14, 0.3, 28.79], [-0.01, 6.49, 26.57], [2.13, 0.3, 24.18], [3.74, 0.0, 21.91], [2.14, 0.17, 19.63], [4.82, 1.23, 28.79], [6.42, 0.92, 26.57], [4.81, 1.23, 24.18], [6.45, 0.96, 21.72], [4.69, 1.3, 19.62]], "relaxed_positions_A": [[-0.01, 2.17, 7.05], [3.75, 6.5, 7.67], [1.87, 1.08, 8.44], [7.5, 0.0, 9.97], [1.87, 1.08, 10.74], [-0.0, 2.17, 11.51], [1.87, 1.06, 13.04], [0.0, 2.17, 13.81], [-3.72, 6.5, 14.57], [-0.01, 2.17, 16.06], [0.16, 0.02, 16.92], [1.97, 1.26, 17.5], [-1.88, 5.42, 7.05], [5.63, 3.25, 7.67], [-0.0, 4.33, 8.44], [5.63, 3.25, 9.97], [-0.01, 4.33, 10.74], [-1.88, 5.42, 11.51], [0.02, 4.33, 13.04], [-1.86, 5.39, 13.81], [5.61, 3.22, 14.57], [-1.86, 5.37, 16.05], [5.55, 3.1, 16.92], [-0.21, 4.34, 17.5], [3.75, 2.17, 7.05], [-0.0, 6.5, 7.67], [5.63, 1.08, 8.44], [3.75, 0.0, 9.97], [5.62, 1.08, 10.74], [3.75, 2.17, 11.51], [5.62, 1.1, 13.04], [3.72, 2.17, 13.81], [-0.0, 6.5, 14.59], [3.69, 2.18, 16.05], [-0.01, 6.5, 16.96], [5.72, 0.91, 17.49], [1.87, 5.42, 7.05], [1.87, 3.25, 7.67], [3.75, 4.33, 8.44], [1.87, 3.25, 9.97], [3.75, 4.33, 10.74], [1.87, 5.42, 11.51], [3.76, 4.33, 13.04], [1.9, 5.44, 13.81], [1.86, 3.28, 14.57], [1.9, 5.46, 16.05], [1.77, 3.39, 16.92], [3.74, 4.34, 17.47], [3.21, 5.87, 28.86], [-2.69, 5.57, 26.64], [3.21, 5.88, 24.24], [-2.68, 5.51, 21.9], [3.28, 5.92, 19.48], [0.53, 4.95, 28.86], [2.14, 4.64, 26.64], [0.52, 4.95, 24.24], [2.17, 4.68, 21.91], [0.68, 5.06, 19.65], [2.67, 3.09, 28.86], [4.28, 2.78, 26.64], [2.67, 3.09, 24.24], [4.22, 2.79, 21.9], [2.6, 3.15, 19.49], [-2.15, 4.02, 28.86], [-0.54, 3.71, 26.64], [-2.16, 4.02, 24.24], [-0.51, 3.65, 21.7], [-2.16, 3.94, 19.49], [-0.01, 2.16, 28.86], [1.6, 1.85, 26.64], [-0.01, 2.16, 24.24], [1.53, 1.85, 21.7], [-0.01, 2.17, 18.93], [2.14, 0.3, 28.86], [-0.01, 6.49, 26.64], [2.13, 0.31, 24.24], [3.74, -0.0, 21.95], [2.15, 0.11, 19.65], [4.82, 1.23, 28.86], [6.43, 0.92, 26.64], [4.81, 1.24, 24.24], [6.46, 0.98, 21.7], [4.64, 1.31, 19.65]], "largest_force_eV_per_A": 0.05}, "run_times": ["structure search with the learned potential PET-MAD and D3 (83 atoms): 126 s on 16 vCPUs (AMD EPYC).", "r²SCAN+rVV10 relaxation of a slab in our DFT code, 3 runs (35 to 83 atoms): 50 to 254 s each on 16 vCPUs (AMD EPYC).", "r²SCAN+rVV10 single point of a slab in our DFT code, 3 runs (35 to 83 atoms): 38 to 328 s each on 16 vCPUs (AMD EPYC, Intel Xeon)."]}